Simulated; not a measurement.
{"formula": "Y3NpPu2N6", "space_group": "C2/m", "property": "electric field gradients and quadrupole couplings", "method": {"name": "r²SCAN", "program": "dft", "known_error": "In our tests on 74 crystals, none a known magnet or with a U, 83 quadrupole couplings lay typically 10% from the measured ones, but small ones can be far off, and in four salts with nearly degenerate d orbitals Fe's Mössbauer splittings were mostly 1.6 to 3 times too large."}, "notes": ["The gradients are for atoms at rest. Vzz is the tensor's principal value of largest size. A coupling is the size of eQVzz/h, for the isotope's tabulated quadrupole moment Q (Stone, IAEA, INDC(NDS)-0833, 2021). A site's number counts its element's sites in the structure's order.", "Spin–orbit coupling is left out, which can move the gradients at and beside Np and Pu. In our tests it moved some heavy elements' by next to nothing, and Bi's in Bi₂Se₃ by over half.", "The gradients are those of the magnetic state, whose order, uneven filling of the orbitals or slight distortion can give a site a gradient or an asymmetry that the structure's symmetry forbids. Where it makes a site's atoms differ, the largest is given. An NQR line leaves out the hyperfine field of that order, which would split it.", "The remaining notes are on the crystal's structure and ground state.", "A partly filled 5f shell has several states in r²SCAN, and a calculation can end in one that is up to 0.1 eV per atom above the lowest, with another gap and another ranking of the magnetic orders. In our tests, r²SCAN's volumes for metals with moments on uranium, plutonium or americium ran from 6% too small to 15% too large.", "The ground state's moments on neptunium and plutonium are the spins alone, without the orbital moments that spin–orbit coupling brings. The real moments on neptunium and plutonium, and their order, may be quite different, and in many such metals they vanish.", "DFT can miss strong correlation in the 5f bands of neptunium and plutonium, so the real states at the Fermi level may be quite different.", "r²SCAN can give a metal moments that are too large, or that the real one lacks, and can choose the wrong order."], "caution": "Some of these results are doubtful; see the notes after them.", "values": {"sites": {"Y1": {"Vzz_1e21_V_per_m2": 1.33, "asymmetry": 0.46}, "Y2": {"Vzz_1e21_V_per_m2": -0.81, "asymmetry": 0.37}, "Np": {"Vzz_1e21_V_per_m2": null}, "Pu": {"Vzz_1e21_V_per_m2": null}, "N1": {"Vzz_1e21_V_per_m2": -0.05, "asymmetry": 1.0, "isotope": "14N", "quadrupole_coupling_size_MHz": 0.026, "highest_NQR_line_MHz": 0.026}, "N2": {"Vzz_1e21_V_per_m2": 0.06, "asymmetry": 0.72, "Vzz_axis": "at 88° to its shortest bond (to Np)", "isotope": "14N", "quadrupole_coupling_size_MHz": 0.03, "highest_NQR_line_MHz": 0.028}}}, "structure": {"cell": {"a": 6.022, "b": 10.431, "c": 6.052, "beta": 109.35}, "sites": [["Y", "2a", 0, 0, 0], ["Y", "4g", 0, 0.3319, 0], ["Np", "2d", 0, 0.5, 0.5], ["Pu", "4h", 0, 0.1665, 0.5], ["N", "4i", 0.2526, 0, 0.7484], ["N", "8j", 0.2484, 0.3348, 0.7496]], "relaxed_in": "r²SCAN", "starting_structure": "a calculated one from the Alexandria database"}, "ground_state": {"method": "r²SCAN", "program": "dft", "energy_above_hull_meV_per_atom": 7, "magnetic_order": "antiferromagnetic"}, "notes_on_the_results": {"notes": ["In 10²¹ V/m², Vzz comes out as +10.6 (asymmetry 0.11) at Np and −8.91 (asymmetry 0.01) at Pu. That isn't given as a value, since the f shell may be partly filled, and this calculation can't be relied on for which of its orbitals are filled.", "By Löwdin's projections, N1's p orbital along the axis of Vzz holds 1.37 electrons, and the two across it 1.37 each on average; N2's p orbital along the axis of Vzz holds 1.37 electrons, and the two across it 1.37 each on average. These counts move charge from anions to cations, so they compare only between sites with like neighbours, and to about 0.03 electron. In our tests an imbalance of under 0.2 electron followed the gradient poorly.", "At Y1 and Y2, a coarser mesh of k-points may change the gradient by up to a quarter, or by 0.04 × 10²¹ V/m² where it is small.", "Where the asymmetry is near 1, Vzz's sign and axis say little."]}, "run_times": {"this_property": ["r²SCAN single point with electric field gradients, 2 runs (24 atoms, spin-polarised): 3.2 min (256 k-points) and 7.5 min (540 k-points) on 16 vCPUs (Intel Xeon).", "r²SCAN single point (24 atoms, 256 k-points, spin-polarised): 6.1 min on 16 vCPUs (Intel Xeon).", "Together these used 4.5 vCPU-hours."]}}